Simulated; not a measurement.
{"formula": "MnCo4Al5", "space_group": "P4/mmm", "property": "Raman spectrum", "method": {"name": "harmonic modes at Γ, from force constants by displacements in r²SCAN", "program": "The DFT code, with our own scripts for the modes and their symmetries", "known_error": "In our tests on 8 metals, half of 23 measured Raman lines were met within 2.1%, but three were 13 to 15% off."}, "notes": ["The lines' areas aren't calculated.", "Scattering by magnons is left out.", "The k-points can move a metal's low modes far: in our tests a denser mesh raised one by half in one metal, and made a large imaginary one real in another.", "The remaining notes are on the crystal's structure and ground state.", "r²SCAN puts the magnetic metals Cr, Fe and Co too low in energy beside many of their compounds, so one that has been made can seem unstable, most of all where that element is among its competing phases.", "r²SCAN can give a metal moments that are too large, or that the real one lacks, and can choose the wrong order."], "caution": "Some of these results are doubtful; see the notes after them.", "structure": {"cell": {"a": 2.855, "c": 14.416}, "sites": [["Mn", "1a", 0, 0, 0], ["Co", "2g", 0, 0, 0.2081], ["Co", "2g", 0, 0, 0.403], ["Al", "1d", 0.5, 0.5, 0.5], ["Al", "2h", 0.5, 0.5, 0.1136], ["Al", "2h", 0.5, 0.5, 0.306]], "relaxed_in": "r²SCAN", "starting_structure": "a calculated one from the Alexandria database"}, "values": {"lines_allowed_by_symmetry": 8, "strongest_line_cm-1": null, "strongest_line_percent_of_area": null, "strongest_line_efficiency_1e-9_per_cm_per_sr": null, "total_efficiency_1e-9_per_cm_per_sr": null, "lines": [{"frequency_cm-1": 110, "symmetry": "Eg", "kinetic_energy_and_motion": "Co 71%, Al 29%"}, {"frequency_cm-1": 142, "symmetry": "A1g", "kinetic_energy_and_motion": "Co 75%, Al 25%"}, {"frequency_cm-1": 197, "symmetry": "Eg", "kinetic_energy_and_motion": "Co 87%"}, {"frequency_cm-1": 249, "symmetry": "A1g", "kinetic_energy_and_motion": "Co 96%"}, {"frequency_cm-1": 304, "symmetry": "Eg", "kinetic_energy_and_motion": "Al 87%"}, {"frequency_cm-1": 332, "symmetry": "Eg", "kinetic_energy_and_motion": "Al 71%, Co 29%"}, {"frequency_cm-1": 344, "symmetry": "A1g", "kinetic_energy_and_motion": "Al 77%, Co 23%"}, {"frequency_cm-1": 395, "symmetry": "A1g", "kinetic_energy_and_motion": "Al 94%"}], "optical_modes_by_where_symmetry_allows_them": {"Raman": "4A1g + 4Eg", "infrared": "5A2u + 5Eu"}}, "ground_state": {"method": "r²SCAN", "program": "dft", "energy_above_hull_meV_per_atom": 10, "magnetic_order": "antiferromagnetic"}, "notes_on_the_results": {"notes": ["In r²SCAN the crystal has no gap, so any laser would be in resonance.", "A separate calculation of its harmonic spectrum, by frozen waves, found no imaginary mode at its own wavevectors."]}, "run_times": {"this_property": ["r²SCAN finite-difference Γ-point phonons with their ground state (20 atoms, 392 k-points, spin-polarised): 17 min on 16 vCPUs (AMD EPYC)."]}}